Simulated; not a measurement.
{"formula": "Mg2In3Ga", "space_group": "Pmm2", "property": "relaxed structure and formation energy", "method": {"name": "r²SCAN", "program": "dft", "known_error": "On alloys and other crystals with few anions or none in our tests, it missed measured formation enthalpies by 0.05 eV per atom and volumes by 1.5% on average. Its competing phases and elements may have used any of our builds. Put on one zero, their energies agreed within 0.13 meV per atom in nine of ten, but about one magnetic run in fifty ended in another state."}, "notes": ["A learned potential took the relaxation's first steps, and DFT finished it. No distortion of lower symmetry was looked for, except any that an order of spins or orbitals brings, so the crystal may be unstable against one.", "The hull is built from a list of measured and predicted phases of these elements, in the same method. Most of those were relaxed by a learned potential and then loosely by DFT, which in a few left the potential's cell as it was.", "The states at the Fermi level are averaged over about 0.1 eV.", "A label such as Mg1 counts that element's sites, in the structure's order.", "The formation energy is relative to hcp Mg, tetragonal In and α-Ga.", "Our list of phases has no other structure of this formula, so none was compared."], "caution": "Some of these results are doubtful; see the notes after them.", "structure": {"cell": {"a": 3.108, "b": 4.304, "c": 10.314}, "sites": [["Mg", "1a", 0, 0, 0], ["Mg", "1b", 0, 0.5, 0.4607], ["In", "1c", 0.5, 0, 0.2971], ["In", "1c", 0.5, 0, 0.623], ["In", "1d", 0.5, 0.5, 0.8289], ["Ga", "1d", 0.5, 0.5, 0.1175]], "relaxed_in": "r²SCAN", "before_relaxation": {"source": "a calculated one from the Alexandria database", "space_group": "Pmm2", "cell": {"a": 3.145, "b": 4.673, "c": 9.659}, "sites": [["Mg", "1a", 0, 0, 0], ["Mg", "1b", 0, 0.5, 0.469], ["In", "1c", 0.5, 0, 0.3061], ["In", "1c", 0.5, 0, 0.6334], ["In", "1d", 0.5, 0.5, 0.8308], ["Ga", "1d", 0.5, 0.5, 0.134]]}}, "values": {"formation_energy_eV_per_atom": -0.052, "energy_above_hull_meV_per_atom": 73, "cohesive_energy_eV_per_atom": 2.3, "band_gap_eV": 0.0, "states_at_fermi_level_per_eV_per_atom": 0.42, "unenhanced_sommerfeld_coefficient_mJ_per_K2_per_mol_of_atoms": 0.98, "density_g_per_cm3": 5.57, "volume_Å3_per_atom": 22.99, "magnetic_order": "none", "dimensions_of_bonding": 3, "is_polar": true, "nearest_neighbours_Å": {"In–Ga": 2.84, "Mg–Ga": 2.92, "In–In": 3.02, "Mg–Mg": 3.11}, "neighbours": {"Mg1": "4 Ga at 2.92 Å, 2 Mg at 3.11 Å and 6 In (4 at 3.19 and 2 at 3.44 Å)", "Mg2": "2 Mg at 3.11 Å and 8 In (4 at 3.14 and 4 at 3.15 Å)", "In1": "2 Ga at 2.84 Å, 3 In (2 at 3.11 and 1 at 3.36 Å) and 6 Mg (4 at 3.15 and 2 at 3.44 Å)", "In2": "5 In (2 at 3.02, 2 at 3.11 and 1 at 3.36 Å) and 4 Mg at 3.14 Å", "In3": "1 Ga at 2.98 Å, 4 In (2 at 3.02 and 2 at 3.11 Å) and 4 Mg at 3.19 Å", "Ga": "3 In (2 at 2.84 and 1 at 2.98 Å), 4 Mg at 2.92 Å and 2 Ga at 3.11 Å"}, "lowest_mixture_of_other_formulas": [{"formula": "MgInGa", "space_group": "F-43m", "share_of_atoms": 0.5, "formation_energy_eV_per_atom": -0.144, "structure_is_from": "Alexandria"}, {"formula": "Mg2In5", "space_group": "P4/mbm", "share_of_atoms": 0.333, "formation_energy_eV_per_atom": -0.096, "structure_is_by_analogy": true}, {"formula": "Mg3In4", "space_group": "Cmmm", "share_of_atoms": 0.167, "formation_energy_eV_per_atom": -0.123, "structure_is_by_analogy": true}], "energy_above_that_mixture_meV_per_atom": 73}, "notes_on_the_results": {"notes": ["In a separate calculation of its elastic constants at 0 K, a strain lowered the structure's energy, so it came out mechanically unstable. These values are for it undistorted.", "No moments survive from a start with parallel spins."]}, "run_times": {"relaxation_and_ground_state": ["The learned potential PET-MAD, first guess at the structure, which DFT may not use (6 atoms): 15 s on 4 vCPUs (AMD EPYC).", "r²SCAN single point, 4 runs (6 atoms): from 8 s (240 k-points, light settings) to 24 s (72 k-points, spin-polarised) on 4 vCPUs, summing to 70 s.", "r²SCAN relaxation (6 atoms, 288 k-points, 9 steps): 28 s on 4 vCPUs (AMD EPYC).", "r²SCAN relaxation (6 atoms, 648 k-points, 7 steps): 16 s on 16 vCPUs (AMD EPYC).", "r²SCAN single point with band energies (6 atoms, 324 k-points, bands at 300 k-points): 11 s on 16 vCPUs (AMD EPYC).", "Together these used 15 vCPU-minutes."]}}